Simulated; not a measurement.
{"formula": "C10H7Br5O2", "space_group": "Cc", "property": "Bader charges", "method": {"name": "r²SCAN+rVV10, with Bader's analysis of the density", "program": "our DFT code", "known_error": "In our tests on over 100 crystals, our DFT code's and VASP's mean charges of an element differed by 0.01 e in the median, and by about 0.3 e at most, in perchlorates, where our DFT code's match a calculation with all the electrons."}, "notes": ["Sites are numbered by element in the order of the structure's list, and are given only where an element's atoms differ by 0.05 e or more.", "A Bader charge is not an oxidation state: in a salt it's usually smaller, and in an alloy it also counts how the atoms share the space.", "Our own script averages the atoms' charges, and gives any maximum of the density on a bond between two like atoms of a non-metal or metalloid to those atoms.", "The remaining notes are on the crystal's structure and ground state.", "In a crystal of molecules, the gap in r²SCAN+rVV10 was typically 35 to 45% narrower than by G₀W₀ in our tests."], "structure": {"cell": {"a": 4.472, "b": 22.547, "c": 13.169, "beta": 90.64}, "sites": [["C", "4a", 0, 0.0632, 0], ["C", "4a", 0.0753, 0.1663, 0.8868], ["C", "4a", 0.1435, 0.1379, 0.4047], ["C", "4a", 0.1643, 0.1272, 0.2269], ["C", "4a", 0.1825, 0.1081, 0.0397], ["C", "4a", 0.212, 0.1598, 0.9821], ["C", "4a", 0.3389, 0.1014, 0.14], ["C", "4a", 0.3577, 0.1367, 0.4935], ["C", "4a", 0.3607, 0.4318, 0.4049], ["C", "4a", 0.4014, 0.3802, 0.348], ["H", "4a", 0.0416, 0.3323, 0.9823], ["H", "4a", 0.0553, 0.3761, 0.64], ["H", "4a", 0.0668, 0.1827, 0.3878], ["H", "4a", 0.2374, 0.15, 0.5617], ["H", "4a", 0.3845, 0.0549, 0.1566], ["H", "4a", 0.4468, 0.0922, 0.5062], ["H", "4a", 0.449, 0.3904, 0.9166], ["O", "4a", 0.2974, 0.1153, 0.3158], ["O", "4a", 0.4359, 0.3443, 0.7179], ["Br", "4a", 0.1278, 0.495, 0.3539], ["Br", "4a", 0.129, 0.2363, 0.8117], ["Br", "4a", 0.2192, 0.3728, 0.219], ["Br", "4a", 0.4386, 0.4943, 0.0796], ["Br", "4a", 0.438, 0.2228, 0.0384]], "relaxed_in": "r²SCAN+rVV10", "starting_structure": "a measured one from the Crystallography Open Database"}, "values": {"mean_charges_e": {"C": 0.2, "H": 0.06, "O": -1.19, "Br": 0.0}, "charges_of_unlike_sites_e": {"C1": -0.05, "C2": -0.01, "C3": 0.42, "C4": 1.66, "C5": 0.09, "C6": -0.04, "C7": -0.02, "C8": -0.02, "C9": -0.01, "C10": -0.01, "H1": 0.03, "H2": 0.14, "H3": 0.07, "H4": 0.02, "H5": 0.08, "H6": 0.03, "H7": 0.05, "O1": -1.15, "O2": -1.24, "Br1": 0.0, "Br2": 0.03, "Br3": -0.01, "Br4": -0.03, "Br5": -0.02}, "mean_basin_volumes_Å3": {"C": 8.9, "H": 6.0, "O": 15.7, "Br": 33.6}}, "ground_state": {"method": "r²SCAN+rVV10", "program": "our DFT code", "energy_above_hull_meV_per_atom": 237, "magnetic_order": "none"}, "run_times": {"this_property": ["Our DFT code, r²SCAN+rVV10 single point with Bader charges (48 atoms, 81 k-points): 37 s on 16 vCPUs (AMD EPYC)."]}}